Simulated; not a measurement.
{"what": "The passage of one C atom through monolayer 1H-MoS₂ with two S vacancies, one in each face and as close as they can be.", "series": ["Non-metal atoms through monolayer 1H-MoS₂ with two S vacancies, one in each face and as close as they can be (the atom changes)", "C atoms through openings in monolayer 1H-MoS₂ (the opening changes)", "C atoms through sheets with two chalcogen vacancies, one in each face and as close as they can be (the sheet changes)"], "method": "Plane-wave PAW DFT in VASP 6.6.1, with Gaussian smearing of 0.01 eV, and a correction of the energy for the cell's dipole. Structures, and every value that names no other method, are from r²SCAN+rVV10 on Γ alone, at its own lattice constant. Structures, paths and vibrations are on quicker settings (450 eV, coarser grids and softer datasets), and the values under energies are single points at 500 eV. At each minimum and top the next lower total moment was tried too. So was the next higher, if the free guest and the empty sheet have that much, if moments were opposed, or if the gap for turning a spin was under 1.2 eV. Where a low-lying state had two or more unpaired electrons on separate atoms, one start with those opposed was tried as well. The values of HSE06+D3(BJ), rev-vdW-DF2, RPBE+D3(0) are single points at those structures, from r²SCAN+rVV10's lowest spin state and any of another total within 0.4 eV, and not their own minima or saddles. D3 is added by the library dftd3, with no three-body term. Each value under energies includes the change that r²SCAN+rVV10 gave on a shifted 2×2 k-mesh. The periodic cell is neutral, with one guest, and the sheet free-standing, with no substrate or field. Spin is collinear, with no spin–orbit coupling. Energies are static, with no zero-point or thermal terms, except where they say so.", "search": "The learned potential PET-MAD-S 1.6 proposed the structures: it dropped the atom on up to ten spots of each face (or of one, where they're alike) and put it at 16 random places in the sheet, all within 2.4 Å of the defect's middle, and relaxed 1 way through, of which 1 had its minima relaxed in DFT. The minima and tops given here were then relaxed in r²SCAN+rVV10, with every atom free and the cell fixed, by our own optimiser. A hop's images were roughly relaxed across it, each with a spring to its proposed place, and its saddle was then converged with no spring. A saddle's order was tested only in the guest's own vibrations. The atom was also dropped into the widest channel in r²SCAN+rVV10 itself, and straight over the potential's best landing if that lay within the sheet and no other drop had reached it. The path is the lowest over all those hops, which may be joined through copies by symmetry. Hops that looked far lower than the highest weren't climbed. No path was tried on which the atom stays behind in place of one of the sheet's, or carries one away, so a lower route may exist.", "lab_check": "This kind missed its only measured barrier: r²SCAN+rVV10 gives 4.2 eV for H through flat graphene, four times the 1.0 eV that one lab infers for it (Sun et al., arXiv:1912.09220), perhaps of another process. H's binding to graphene is within 3% of a value inferred from its lifetime on graphite, and Si's bond in graphene's vacancy within 4% of its imaged length. Six of seven observed sites or moments are right. The exception is H on h-BN, which is seen on B in a thin film, and here rests unbonded. Nothing is checked for the chalcogenides, or for a barrier at a defect.", "known_errors": "The search can miss a lower path or minimum. Two random cases that were searched again, harder and from another seed, gave the same within 1 meV, which is too few to say how often. The cell's size is still untested for atoms. The other functionals are at the main one's lattice constant, so part of their spread is strain. In graphene and h-BN, RPBE gains about 0.8 eV for each Å by which the sheet's bonds lengthen in all, which can be most of a low barrier, and rev-vdW-DF2 a third of that. ", "definitions": "A minimum counts if the guest has pulled none of the sheet's atoms from its place and lies within 3.2 Å of the defect's axis, or else only where no other was found. A landing is the lowest such one that an atom dropped from that side relaxed into, which can lie within the sheet, or any lower one on the paths at over 2.1 Å from the middle on that side, if the way from there has the same top. A barrier is the path's top over that landing, so it leaves out the energy to get away again afterwards. The binding energy is the free atom's and the empty sheet's, less that of the deepest minimum that counts, which needn't lie on the path. A height is over the sheet's middle plane, as that lies about the atom.", "empty_sheet": {"cell": "Mo27S52", "lattice_constant_A": 3.176, "faces_are_alike": true, "widest_straight_channel_radius_to_the_nuclei_A": 1.73, "cell_moment_muB": 0, "gap_between_the_cells_levels_at_Γ_eV": {"r²SCAN+rVV10": 1.19, "HSE06+D3(BJ)": 1.69}, "about": "It was relaxed from the lowest form that an earlier search, in our DFT code, had found from starts near the plain cut. One whose atoms have hopped to other sites could be lower.", "largest_move_as_the_opening_relaxed_A": 0.19}, "free_atom_moment_muB": {"r²SCAN+rVV10": 2.0, "HSE06+D3(BJ)": 2.0, "rev-vdW-DF2": 2.0, "RPBE+D3(0)": 2.0}, "outcome": "In r²SCAN+rVV10 the top lies 7.5 eV under the free atom, so the barrier and any rate are only those of moving between two bound sites, and not of getting free.", "energies": {"barrier_from_above_eV": {"r²SCAN+rVV10": 0.45, "HSE06+D3(BJ)": 0.39, "rev-vdW-DF2": 0.49, "RPBE+D3(0)": 0.51}, "binding_energy_eV": {"r²SCAN+rVV10": 8.0, "HSE06+D3(BJ)": 8.38, "rev-vdW-DF2": 8.02, "RPBE+D3(0)": 7.71}, "top_over_the_free_atom_eV": {"r²SCAN+rVV10": -7.55, "HSE06+D3(BJ)": -7.99, "rev-vdW-DF2": -7.52, "RPBE+D3(0)": -7.2}}, "agreement": {"barrier_from_above": "The 4 functionals span 0.12 eV (27% of r²SCAN+rVV10's value), and agree on the sign.", "binding_energy": "The 4 functionals span 0.67 eV (8% of r²SCAN+rVV10's value), and agree on the sign.", "top_over_the_free_atom": "The 4 functionals span 0.79 eV (10% of r²SCAN+rVV10's value), and agree on the sign."}, "the_guest's_vibrations_per_cm": {"about": "Harmonic, and negative where imaginary. The sheet is held still, so the top's lowest, which is taken as the one along the path, can be real. Those under about 100, or 200 for H, are within the noise.", "at_the_landing_from_above": [483, 722, 723], "at_the_top": [-331, 793, 794]}, "what_zero_point_energy_would_add_to_the_barrier_eV": -0.02, "rates": {"about": "Passages a second of an atom at the upper landing, by harmonic transition-state theory with no tunnelling: the prefactor times exp(−barrier/kT). The prefactor has only the guest's own vibrations and zero-point energy, with the sheet held still and soft or imaginary modes taken as at least 50 cm⁻¹, so it's rough, by a factor of ten or more. It leaves out getting away on the far side, and the atom's leaving, pairing or etching the sheet by easier ways.", "at_25_C": {"log10_of_the_prefactor_per_s": 13.1, "log10_of_the_rate_per_s": {"r²SCAN+rVV10": 5.5, "HSE06+D3(BJ)": 6.5, "rev-vdW-DF2": 4.8, "RPBE+D3(0)": 4.5}, "spread_in_decades": 2.0}, "at_400_C": {"log10_of_the_prefactor_per_s": 13.1, "log10_of_the_rate_per_s": {"r²SCAN+rVV10": 9.7, "HSE06+D3(BJ)": 10.2, "rev-vdW-DF2": 9.4, "RPBE+D3(0)": 9.3}, "spread_in_decades": 0.9}}, "landing_from_above": {"height_A": 0.66, "nearest_neighbours_A": {"Mo": [1.97, 1.97, 1.97]}, "moment_in_the_guest's_paw_sphere_muB": 0.0, "guest_bader_charge_e": -1.14, "largest_move_of_a_sheet_atom_A": 0.21, "cell_moment_muB": 0, "gap_between_the_cells_levels_at_Γ_eV": {"r²SCAN+rVV10": 1.26, "HSE06+D3(BJ)": 1.74}}, "top_of_the_path": {"height_A": 0.0, "nearest_neighbours_A": {"Mo": [1.93, 1.93, 1.93]}, "moment_in_the_guest's_paw_sphere_muB": 0.0, "guest_bader_charge_e": -1.24, "largest_move_of_a_sheet_atom_A": 0.29, "cell_moment_muB": 0, "gap_between_the_cells_levels_at_Γ_eV": {"r²SCAN+rVV10": 0.94, "HSE06+D3(BJ)": 1.53}, "energy_of_deforming_the_sheet_alone_eV": 1.26}, "path": {"about": "From above to below, in r²SCAN+rVV10 on the quicker settings and the coarser mesh. Energies count from the landing from above, and the images' include the smearing's entropy. Images are only roughly relaxed, on springs, and can lie a few per cent over a saddle. Of two humps in a hop that mirror each other only one was climbed.", "steps": [{"minimum_eV": 0.0, "height_A": 0.66, "nearest_neighbours_A": {"Mo": [1.97, 1.97, 1.97]}}, {"hop": "climbed", "top_eV": 0.49, "images_height_A": [0.66, 0.32, -0.0, -0.32, -0.66], "images_eV": [0.0, 0.22, 0.49, 0.22, 0.0], "images_cell_moment_muB": [0.0, 0.0, 0.0, 0.0, 0.0]}, {"minimum_eV": 0.0, "height_A": -0.66, "nearest_neighbours_A": {"Mo": [1.97, 1.97, 1.97]}}], "crosses_this_far_from_the_axis_A": 0.0}, "structures": {"about": "Cartesian positions in Å, from r²SCAN+rVV10, of the guest and then of 24 of the sheet's atoms about its way.", "cell": [[14.29, 8.25, 0.0], [-14.29, 8.25, 0.0], [0.0, 0.0, 17.0]], "empty": ["Mo 3.12 -1.80 0.00", "Mo 1.42 0.82 0.00", "S 3.05 0.02 1.56", "S 3.05 0.02 -1.56", "Mo 4.72 0.92 0.00", "Mo -1.42 0.82 0.00", "Mo -3.15 3.62 0.00", "S -1.54 2.63 1.56", "S -1.54 2.63 -1.56", "Mo 0.00 3.60 0.00", "S 1.54 2.63 1.56", "S 1.54 2.63 -1.56", "Mo 3.15 3.62 0.00", "Mo -1.56 -4.54 0.00", "Mo -3.12 -1.80 0.00", "S -1.51 -2.65 1.56", "S -1.51 -2.65 -1.56", "Mo 1.56 -4.54 0.00", "Mo 0.00 -1.64 0.00", "S 1.51 -2.65 1.56", "S 1.51 -2.65 -1.56", "Mo -4.72 0.92 0.00", "S -3.05 0.02 1.56", "S -3.05 0.02 -1.56"], "landing_from_above": ["C 0.00 0.00 0.65", "Mo 3.15 -1.82 0.01", "Mo 1.60 0.92 -0.02", "S 3.14 0.03 1.57", "S 3.15 0.00 -1.57", "Mo 4.76 0.91 -0.01", "Mo -1.60 0.93 -0.01", "Mo -3.17 3.67 -0.01", "S -1.59 2.71 1.57", "S -1.58 2.73 -1.57", "Mo 0.00 3.63 0.01", "S 1.59 2.70 1.57", "S 1.57 2.73 -1.57", "Mo 3.17 3.67 -0.01", "Mo -1.59 -4.58 -0.01", "Mo -3.15 -1.82 0.01", "S -1.55 -2.73 1.57", "S -1.58 -2.73 -1.57", "Mo 1.59 -4.58 -0.01", "Mo 0.00 -1.85 -0.01", "S 1.55 -2.73 1.57", "S 1.58 -2.73 -1.57", "Mo -4.76 0.91 -0.01", "S -3.14 0.03 1.57", "S -3.15 0.00 -1.57"], "top_of_the_path": ["C 0.00 0.00 0.00", "Mo 3.15 -1.82 0.00", "Mo 1.67 0.96 0.00", "S 3.17 0.03 1.57", "S 3.17 0.03 -1.57", "Mo 4.80 0.91 0.00", "Mo -1.67 0.96 0.00", "Mo -3.19 3.70 0.00", "S -1.61 2.74 1.57", "S -1.61 2.74 -1.57", "Mo 0.00 3.63 0.00", "S 1.61 2.74 1.57", "S 1.61 2.74 -1.57", "Mo 3.19 3.70 0.00", "Mo -1.61 -4.61 0.00", "Mo -3.15 -1.82 0.00", "S -1.56 -2.76 1.57", "S -1.56 -2.76 -1.57", "Mo 1.61 -4.61 0.00", "Mo 0.00 -1.93 0.00", "S 1.56 -2.76 1.57", "S 1.56 -2.76 -1.57", "Mo -4.80 0.91 0.00", "S -3.18 0.03 1.57", "S -3.17 0.03 -1.57"]}, "run_times": ["r²SCAN+rVV10 relaxations of the perfect sheet's unit in VASP, at eight lattice constants (3 atoms): 1,317 s on 8 vCPUs (AMD EPYC).", "r²SCAN+rVV10 relaxation in VASP, with any trials of other spin states, 5 runs (79 to 80 atoms): 935 to 14,789 s each on 32 vCPUs (AMD EPYC, Intel Xeon).", "a search for resting places and paths, by the learned potential PET-MAD-S 1.6 (80 atoms): 153 s on 8 vCPUs (AMD EPYC).", "r²SCAN+rVV10 relaxation of one image across its path, in VASP, 3 runs (80 atoms): 2,055 to 2,943 s each on 16 vCPUs (AMD EPYC, Intel Xeon).", "r²SCAN+rVV10 search for a saddle in VASP, with the guest's vibrations and any trials of other spin states there (80 atoms): 3,609 s on 32 vCPUs (AMD EPYC).", "single points in VASP, with any trials of other spin states, by r²SCAN+rVV10, rev-vdW-DF2, RPBE+D3(0), 3 runs (79 to 80 atoms): 5,588 to 10,687 s each on 16 vCPUs (AMD EPYC).", "single points in VASP, with any trials of other spin states, by r²SCAN+rVV10, HSE06+D3(BJ), 3 runs (79 to 80 atoms): 3,204 to 6,549 s each on 32 vCPUs (AMD EPYC, Intel Xeon).", "single points in VASP, with any trials of other spin states, by r²SCAN+rVV10 (79 atoms): 4,949 s on 16 vCPUs (Intel Xeon).", "the guest's vibrations by finite differences, in r²SCAN+rVV10, in VASP (80 atoms): 808 s on 16 vCPUs (AMD EPYC).", "single points in VASP, with any trials of other spin states, by r²SCAN+rVV10, rev-vdW-DF2, RPBE+D3(0) (1 atoms): 665 s on 8 vCPUs (Intel Xeon).", "single points in VASP, with any trials of other spin states, by r²SCAN+rVV10, HSE06+D3(BJ) (1 atoms): 413 s on 8 vCPUs (AMD EPYC).", "single points in VASP, with any trials of other spin states, by r²SCAN+rVV10 (1 atoms): 150 s on 8 vCPUs (AMD EPYC)."]}